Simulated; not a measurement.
{"formula": "CoCl2", "space_group": "R-3m", "property": "the electronic and static permittivities, Born charges and optical vibrations at Γ", "method": {"name": "the dielectric response, starting from the crystal as relaxed in r²SCAN", "program": "our DFT code", "run_in": "PBEsol+U", "as_run": ["Perturbation theory here doesn't take r²SCAN with spin, so the crystal was relaxed again in PBEsol+U, with a U of 3.32 eV on Co. Its cell is then 1.8% larger, and its gap on the k-mesh is 2.32 eV."], "in_general": "Perturbation theory gives the electronic permittivity and Born charges, without dispersion corrections. Where it can't take the ground state's functional, the crystal is relaxed in another. Harmonic vibrations give the ions' part. Against measurements, r²SCAN's electronic permittivity was typically 5% off (HSE06's 2%), at worst 31% high or 66% low, and the top frequency 3%. Across 120 crystals, r²SCAN's static permittivity was typically 4% off below 20, and 21% above. Our DFT code gives the electrons' response and force constants. A repeat uses VASP. Our own scripts take slopes where VASP gives only forces or Berry phases, impose symmetry and sum rules, find the modes, and apply Gonze and Lee's formulas.", "caveats": ["In our tests on other crystals, without a U, PBEsol's electronic permittivity was typically 10% above measurement, and more at narrow gaps."]}, "notes": ["Our DFT code calculated the response to a field and the vibrations at Γ by perturbation theory in PBEsol+U, for the relaxed crystal, in its magnetic order."], "structure": {"cell": {"a": 3.548, "c": 17.922}, "sites": [["Co", "3a", 0, 0, 0], ["Cl", "6c", 0, 0, 0.2597]], "relaxed_in": "r²SCAN", "starting_structure": "a measured one from the Crystallography Open Database"}, "values": {"electronic_permittivity": 3.62, "static_permittivity": 5.4, "refractive_index": 1.902, "birefringence": 0.329, "lowest_optical_vibration_at_Γ_in_cm⁻¹": 163, "highest_vibration_at_Γ_without_the_longitudinal_shift_in_cm⁻¹": 249, "highest_vibration_at_Γ_with_the_longitudinal_shift_in_cm⁻¹": 283}, "notes_on_the_results": {"notes": ["Perturbation theory here doesn't take r²SCAN with spin, so the crystal was relaxed again in PBEsol+U, with a U of 3.32 eV on Co. Its cell is then 1.8% larger, and its gap on the k-mesh is 2.32 eV. In our tests on other crystals, without a U, PBEsol's electronic permittivity was typically 10% above measurement, and more at narrow gaps.", "Electronic permittivity ε∞, with the ions held: 4.02 in the plane of a and b and 2.81 along c, with a mean of 3.62. Well below the gap and above the vibrations, the mean gives a refractive index of 1.902, and the birefringence is 0.329, with the lower index for a field along c.", "Born charges in e, as means over directions: Co +1.88 (principal values +1.04, +2.29 and +2.29), Cl −0.94 (principal values −1.15, −1.15 and −0.52).", "Static permittivity, with the ions free and the cell held: 6.46 in the plane of a and b and 3.21 along c, with a mean of 5.38. Of the 1.76 that the ions add to the mean, 1.63 comes from the vibration at 223 cm⁻¹ (kinetic energy 55% Co and 45% Cl). The polar vibrations' mean frequency, weighted by what each adds and taken over inverse squares, is 225 cm⁻¹.", "Optical vibrations at Γ, without the longitudinal shift, in cm⁻¹: 163 (×2), 223* (×2), 242, 249*. Those marked * are infrared-active. The lowest one's kinetic energy is 100% Cl, and the highest one's 55% Co and 45% Cl. With the field that a long polar wave brings, the highest frequency in any direction is 283 cm⁻¹."]}, "run_times": {"this_calculation": ["Our DFT code, PBEsol+U single point, 4 runs (6 atoms, spin-polarised): from 2 s (49 k-points, light settings) to 9 s (100 k-points) on 4 vCPUs (Intel Xeon), summing to 17 s.", "Our DFT code, PBEsol+U search for the lowest filling of the orbitals, 2 runs (6 atoms, 16 k-points, spin-polarised, light settings): 1 to 8 s each on 4 vCPUs (Intel Xeon).", "Our DFT code, PBEsol+U relaxation, 2 runs (6 atoms, spin-polarised): 21 s (289 k-points, 2 steps) and 35 s (100 k-points, 10 steps) on 4 vCPUs (Intel Xeon).", "Our DFT code, PBEsol+U single point with band energies, 2 runs (6 atoms, 289 k-points, spin-polarised): 11 s (bands at 21 k-points) and 14 s (bands at 60 k-points) on 4 vCPUs (Intel Xeon).", "Our DFT code, PBEsol+U DFPT Γ-point phonons, permittivity and Born charges with their ground state (6 atoms, 128 k-points, 128-point k-mesh for the field's response in a reduced basis, spin-polarised): 3.5 min on 16 vCPUs (Intel Xeon).", "Together these used 63 vCPU-minutes."]}}